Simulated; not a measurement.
{"formula": "C14H17N3", "space_group": "P-1", "property": "Bader charges", "method": {"name": "r²SCAN+rVV10, with Bader's analysis of the density", "program": "our DFT code", "known_error": "In our tests on over 100 crystals, our DFT code's and VASP's mean charges of an element differed by 0.01 e in the median, and by about 0.3 e at most, in perchlorates, where our DFT code's match a calculation with all the electrons."}, "notes": ["Sites are numbered by element in the order of the structure's list, and are given only where an element's atoms differ by 0.05 e or more.", "A Bader charge is not an oxidation state: in a salt it's usually smaller, and in an alloy it also counts how the atoms share the space.", "Our own script averages the atoms' charges, and gives any maximum of the density on a bond between two like atoms of a non-metal or metalloid to those atoms.", "The remaining notes are on the crystal's structure and ground state.", "In a crystal of molecules, the gap in r²SCAN+rVV10 was typically 35 to 45% narrower than by G₀W₀ in our tests."], "values": {"mean_charges_e": {"C": 0.23, "H": 0.04, "N": -1.32}, "charges_of_unlike_sites_e": {"C1": 0.02, "C2": 0.43, "C3": -0.04, "C4": 0.02, "C5": 0.44, "C6": 0.02, "C7": 0.01, "C8": 0.88, "C9": 0.32, "C10": 0.21, "C11": -0.01, "C12": 0.04, "C13": -0.01, "C14": 0.9, "H1": 0.06, "H2": 0.08, "H3": 0.03, "H4": 0.07, "H5": 0.01, "H6": 0.04, "H7": 0.07, "H8": 0.04, "H9": 0.11, "H10": 0.01, "H11": 0.0, "H12": 0.04, "H13": 0.06, "H14": 0.06, "H15": 0.0, "H16": 0.06, "H17": -0.01}, "mean_basin_volumes_Å3": {"C": 9.6, "H": 6.5, "N": 18.0}}, "structure": {"cell": {"a": 7.443, "b": 8.746, "c": 9.918, "alpha": 79.48, "beta": 84.41, "gamma": 80.1}, "sites": [["C", "2i", 0.0457, 0.2709, 0.4866], ["C", "2i", 0.0487, 0.86, 0.7238], ["C", "2i", 0.1024, 0.924, 0.8407], ["C", "2i", 0.1192, 0.7911, 0.4965], ["C", "2i", 0.1601, 0.2635, 0.37], ["C", "2i", 0.1616, 0.857, 0.6064], ["C", "2i", 0.1952, 0.3357, 0.03], ["C", "2i", 0.1961, 0.7301, 0.2622], ["C", "2i", 0.2355, 0.1906, 0.1397], ["C", "2i", 0.2378, 0.7903, 0.3747], ["C", "2i", 0.2831, 0.4648, 0.7897], ["C", "2i", 0.316, 0.3181, 0.899], ["C", "2i", 0.3372, 0.3243, 0.355], ["C", "2i", 0.396, 0.8605, 0.3595], ["H", "2i", 0.0089, 0.0295, 0.8608], ["H", "2i", 0.0881, 0.3221, 0.5675], ["H", "2i", 0.0519, 0.3534, 0.0067], ["H", "2i", 0.1059, 0.8375, 0.9355], ["H", "2i", 0.1404, 0.4892, 0.7636], ["H", "2i", 0.2156, 0.4403, 0.0687], ["H", "2i", 0.2376, 0.9568, 0.8142], ["H", "2i", 0.2207, 0.0846, 0.1014], ["H", "2i", 0.2839, 0.9101, 0.5999], ["H", "2i", 0.2893, 0.2163, 0.8586], ["H", "2i", 0.3128, 0.5679, 0.8263], ["H", "2i", 0.3475, 0.381, 0.4422], ["H", "2i", 0.3495, 0.4096, 0.2609], ["H", "2i", 0.3755, 0.174, 0.1692], ["H", "2i", 0.3694, 0.4517, 0.6955], ["H", "2i", 0.4513, 0.2274, 0.3537], ["H", "2i", 0.4603, 0.2936, 0.9221], ["N", "2i", 0.1132, 0.1977, 0.2655], ["N", "2i", 0.16, 0.6826, 0.1675], ["N", "2i", 0.4744, 0.0791, 0.6521]], "relaxed_in": "r²SCAN+rVV10", "starting_structure": "a measured one from the Crystallography Open Database"}, "ground_state": {"method": "r²SCAN+rVV10", "program": "our DFT code", "energy_above_hull_meV_per_atom": 166, "magnetic_order": "none"}, "notes_on_the_results": {"notes": ["The basins leave out 4% of the cell, where the density is under 0.001 electrons per bohr³."]}, "run_times": {"this_property": ["Our DFT code, r²SCAN+rVV10 single point with Bader charges (68 atoms, 72 k-points): 33 s on 16 vCPUs (AMD EPYC)."]}}